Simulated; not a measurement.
{"formula": "ZnHfF6", "space_group": "Fm-3m", "property": "large polarons", "method": {"name": "r²SCAN, by Fröhlich's model and Feynman's solution of it, from the band masses, the Born charges and the vibrations at Γ", "program": "dft", "known_error": "In our tests on six simple semiconductors and halides, the electrons' coupling lay within 20% of the value that follows from measurements in five (listed by Devreese, arXiv:cond-mat/0004497) and was half of it in CuCl (whose measured phonon we took from memory), and holes, edges of d or f bands and compounds of Pb, Bi or Po weren't tested."}, "notes": ["Spin–orbit coupling is left out. Where an edge is made of the levels of Hf, other than s levels, it can change that carrier's mass severalfold, and the other values change with the mass.", "Masses are in electron masses, at the polar phonons' energy from each band edge, and α is the Fröhlich coupling. The model leaves out short-range forces, which can trap a carrier whatever its α.", "The remaining notes are on the crystal's structure and ground state.", "The gap of a halide in r²SCAN is typically 25 to 35% too narrow, by our tests."], "caution": "Some of these results are doubtful; see the notes after them.", "values": {"electron_frohlich_coupling": null, "electron_polaron_binding_meV": null, "electron_polaron_mass_m_e": null, "hole_frohlich_coupling": null, "hole_polaron_binding_meV": null, "hole_polaron_mass_m_e": null, "mean_longitudinal_polar_phonon_meV": null}, "structure": {"cell": {"a": 8.029}, "sites": [["Zn", "4a", 0, 0, 0], ["Hf", "4b", 0.5, 0.5, 0.5], ["F", "24e", 0.251, 0, 0]], "relaxed_in": "r²SCAN", "starting_structure": "a calculated one from the Open Quantum Materials Database"}, "ground_state": {"method": "r²SCAN", "program": "dft", "energy_above_hull_meV_per_atom": 14, "magnetic_order": "none"}, "notes_on_the_results": {"notes": ["A vibration at Γ is imaginary, at 33i cm⁻¹, so the crystal would distort. That vibration's kinetic energy is 100% F.", "ε∞ is 2.07. What follows is for the undistorted crystal, and leaves out any vibration that stays imaginary with the long wave's own field. By the others, 1/ε∞ − 1/ε₀, as a mean over directions, is 0.325. The longitudinal polar modes that screen most lie between 29 and 77 meV. Of all this, only ε∞ counts as a value.", "Electrons, at Γ: the conductivity mass is 0.59, and α uses ⟨√m⟩² = 0.59. Summed over the polar modes, α is 4.24, and with a mean phonon of 50 meV the length √(ħ/2mω) is 11.4 Å. The polaron is bound by 225 meV, and its mass is 1.6. None of these numbers for the electrons counts as a value, since the crystal would distort.", "Holes, at L: the conductivity mass is 1.3, and α uses ⟨√m⟩² = 2.1, over 2 bands. Summed over the polar modes, α is 7.92, and with a mean phonon of 50 meV the length √(ħ/2mω) is 6.1 Å. The polaron is bound by 477 meV, and its mass is 23. The bands' mixing, which is left out, would make the polaron heavier. By direction and band, the masses run from about 0.63 to 30 or more, so one mass stands for them only roughly. The polaron's binding and mass are unsure, since so strongly coupled a carrier may well trap itself and hop, which a large polaron's model doesn't describe. None of these numbers for the holes counts as a value, since the crystal would distort."]}, "run_times": {"this_property": ["r²SCAN DFPT Γ-point phonons, permittivity and Born charges with their ground state (8 atoms, 4×4×4 k-mesh, further k-points of its own for the field's response): 25 s on 4 vCPUs (AMD EPYC).", "r²SCAN single point with band energies, 2 runs (8 atoms, 4×4×4 k-mesh): 8 s (bands at 49 k-points) and 8 s (bands at 35 k-points) on 4 vCPUs (AMD EPYC).", "Together these used 2.7 vCPU-minutes."]}}